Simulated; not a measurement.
{"formula": "Ti3Al", "space_group": "Pm-3n", "property": "orbital make-up of the electronic states", "method": {"name": "r²SCAN, with Löwdin's projections of the states", "program": "our DFT code", "known_error": "In our tests on 61 crystals, our DFT code and VASP agreed within 0.05 eV on a centre and 1 point on a share nine times in ten, but another choice of orbitals often changes a share by 10 to 60% of itself, and typically moves a centre by 0.1 eV, or by 0.3 for an early metal's d and 0.7 for a metal's p."}, "notes": ["Our DFT code projects the states on free atoms' orbitals, made orthogonal by Löwdin's method, and our own script averages over energy, so counts and shares are approximate.", "A shell's centre is the mean energy of the middle 80% of its filled states, over all its element's atoms, and its marks are the means around their 10% and 90% points. Its count includes its share of the bonds, so a formally empty shell has one too.", "Energies are from the Fermi level, and states are counted down to −17 eV. A shell may have gaps between its marks, so its centre is a mean and needn't be a level. Weight in a distant band can pull a mark far out, and the centre too.", "Densities of states are of both spins, and are converged to about 5%, except beside narrow peaks and in dips. Those at the Fermi level are averaged over about 0.1 eV, so beside a steep edge they take in its tail.", "The rest of the states lies in shells that aren't named, such as most elements' outer s, or in no orbital, as between the atoms. Most metals' empty p shells aren't projected on, so their neighbours' counts and shares take in part of that weight.", "The remaining notes are on the crystal's structure and ground state.", "r²SCAN can give a metal moments that are too large, or that the real one lacks, and can choose the wrong order."], "caution": "The crystal's structure or ground state is in some doubt; see the notes after the results.", "structure": {"cell": {"a": 5.123}, "sites": [["Ti", "6c", 0.25, 0, 0.5], ["Al", "2a", 0, 0, 0]], "relaxed_in": "r²SCAN", "starting_structure": "a calculated one from the Alexandria database"}, "values": {"filled_shells": {"Ti 3d": {"electrons_per_atom": 2.9, "centre_eV": -1.24, "lower_mark_eV": -3.1, "upper_mark_eV": -0.3}, "Al 3p": {"electrons_per_atom": 2.7, "centre_eV": -2.3, "lower_mark_eV": -4.0, "upper_mark_eV": -0.9}}, "states_at_the_fermi_level_per_eV_per_atom": 0.88, "mean_states_per_eV_per_atom_in_ranges_from_the_fermi_level": {"−1.5 to 0 eV": 1.2, "−0.3 to 0 eV": 0.97, "0 to 0.3 eV": 1.31, "0 to 1.5 eV": 1.02}, "shares_at_the_fermi_level_percent": {"Ti 3d": 84, "Al 3p": 7, "the rest": 9}, "states_at_the_fermi_level_per_eV_per_atom_of_its_element": {"Ti 3d": 0.99, "Al 3p": 0.24}}, "ground_state": {"method": "r²SCAN", "program": "our DFT code", "energy_above_hull_meV_per_atom": 66, "magnetic_order": "ferromagnetic", "kind_of_order_is_decided_in_this_method": false}, "notes_on_the_results": {"notes": ["Within 1.5 eV of the Fermi level the density of states, per eV and atom and averaged over about 0.1 eV, is highest (1.65) at +0.30 eV. It stays above half of that from −1.73 to +0.88 eV, which reaches beyond those 1.5 eV. Within 1.5 eV of the Fermi level it is lowest (0.44) at +1.10 eV.", "The remaining notes are on the crystal's structure and ground state.", "The crystal lies 66 meV per atom above another structure of this formula, one from the Materials Project in space group P6_3/mmc.", "The magnetic order is undecided, since the runs disagree on how the lowest states rank.", "In its magnetic order, a distortion shifts atoms by up to 0.01 Å, which is averaged out in the structure that is given."]}, "run_times": {"this_property": ["Our DFT code, r²SCAN single point with density of states (16 atoms, 175 k-points, 1,053-point k-mesh for the density of states, spin-polarised): 51 s on 16 vCPUs (AMD EPYC)."]}}